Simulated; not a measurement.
{"material": "amorphous SiO₂/largely crystalline HfO₂ with an oxide layer of 75% Be and 25% Ge", "family": "dipole layers between amorphous silica and largely crystalline hafnia", "design": {"dopant": "Be", "codopant": "Ge", "share": 25}, "added_cations_1e14_per_cm2": {"Be": 5.44, "Ge": 1.81}, "method": "Learned potentials made this structure. NEP89 quenched the two films, and PET-MAD relaxed them, and then, with every mass set to 25 u, melted the middle of the stack at 5000 K, held it at 3200 K for 4.5 ps, cooled it to 1400 K in 9 ps and then to 100 K, and relaxed it. r²SCAN at 500 eV (PAW, Γ point, dipole correction) then relaxed it for up to 12 steps, towards 0.12 eV/Å. Atoms tagged 0 stayed where the potentials put them, and those tagged 2 moved as one body. The undoped stacks' and crystalline oxides' values were calculated beforehand in the DFT code, with the same PAW files. A threshold shift is the vacuum step of a blank, which is the same stack with a layer of HfO₂, less this stack's.", "check_against_measurements": "This method missed its check: for six elements, differences between mean shifts were 0.32 V off, where 0.25 was allowed and predicting no change gives 0.44. That supports a large change's direction, and not its size. The other quantities are unchecked. No measured shift was compared for Be. No measured shift was compared for Ge.", "limits": "There is no silicon channel, gate metal or fixed charge, and the layer was put at the interface by hand. The potentials have no explicit long-range electrostatics. PET-MAD's energies favour large dipoles more than r²SCAN's do, so it probably exaggerates differences between layers. The slab's free faces can set its gap. The melt's height is fixed by an assumed volume for each oxide, which the added thickness mostly repeats.", "note": "This is one small glass. Its step scatters from glass to glass by 0.6 to 1.2 V, depending on the layer, so only the mean of many is a prediction. A state's shares are as the DFT code divides it among the atoms, and another division would give other shares.", "zero_of_the_shifts": "The blank only adds HfO₂ to HfO₂, which should shift nothing, yet its vacuum step lies 0.26 ± 0.05 V from that of the stack with no layer, for an unknown cause. So the zero of these shifts is unsure by about that much, and those from the blank were mostly more negative than the measured ones.", "threshold_shift_of_all_cells_V": {"mean": 0.095, "standard_error": 0.079, "cells": 124, "mean_from_the_stack_with_no_layer": 0.355}, "r2SCAN": {"vacuum_step_hafnia_less_silica_eV": -2.728, "slab_gap_eV": 3.584, "highest_filled_state_shares": {"Si": 0.03, "O": 0.96, "Hf": 0.0, "Be": 0.0, "Ge": 0.0}, "lowest_empty_state_shares": {"Si": 0.0, "O": 0.39, "Hf": 0.61, "Be": 0.0, "Ge": 0.0}, "threshold_shift_V": 0.944, "largest_force_left_eV_per_angstrom": 0.113, "dopants": {"Be": {"effective_coordination_number": 3.37, "oxygen_bond_angstrom": 1.619, "share_of_its_oxygens_on_Si": 0.58, "share_of_its_oxygens_on_Hf": 0.58}, "Ge": {"effective_coordination_number": 4.87, "oxygen_bond_angstrom": 1.807, "share_of_its_oxygens_on_Si": 0.3, "share_of_its_oxygens_on_Hf": 0.8}}, "Si_O_Si_bridges": 41, "oxygens_on_one_Si": 15, "O_O_bonds": 0}, "structure_from_the_learned_potentials": {"cell_angstrom": [10.5, 10.5, 28.0], "elements": "Si Si Si O O Si O Si O O O O O Si O Si O Si O O O Si O O Si O O O O O Si Si Si O Si Si O Si O O O O Si O Si O O O O O Si Si O O O Si Si O O O Si O O Si O O O O O O O O O O Hf O Hf Hf Hf O O Hf O O O O O O Hf Hf O Hf Hf O O Hf Hf O O Hf Hf Hf O O O Hf O Hf O Hf Hf O O O O O Hf O O Hf O O O O O O O O O O Hf O O O O O Hf O O Hf O O O Hf O Be O Be Be Be O Be O O Ge Ge O O O O Be O", "tags": "011111111000010101011101111100100011001111100111110000000001000010010111211122221121122112212122121221212111221211121122111121211211222121222221111111111111111111", "positions_angstrom": [[6.223, 4.49, 6.537], [6.02, 4.674, 9.492], [7.102, 2.258, 11.221], [2.743, 4.264, 14.159], [8.184, 2.839, 12.256], [10.43, 4.212, 11.092], [6.304, 3.458, 10.517], [9.338, 6.87, 11.539], [9.302, 5.288, 11.591], [4.187, 0.811, 5.887], [7.568, 8.087, 5.989], [6.368, 3.982, 8.065], [7.666, 4.291, 5.79], [3.857, 6.378, 10.595], [9.73, 7.758, 7.47], [4.399, 1.544, 11.903], [4.166, 2.169, 8.081], [5.747, 2.45, 15.897], [9.373, 4.705, 7.724], [6.028, 3.983, 16.397], [0.453, 4.256, 15.112], [0.179, 8.997, 12.782], [4.89, 8.663, 6.342], [9.303, 9.639, 12.298], [7.046, 8.484, 14.563], [6.958, 5.937, 9.849], [7.864, 7.555, 11.455], [6.744, 9.302, 10.528], [3.679, 10.112, 8.18], [10.27, 10.38, 7.197], [7.299, 10.362, 9.408], [9.988, 9.17, 8.211], [6.169, 7.696, 6.798], [6.127, 0.39, 8.362], [6.555, 7.558, 10.088], [3.901, 4.473, 12.998], [9.416, 6.224, 5.44], [9.2, 7.764, 5.935], [9.646, 3.205, 10.035], [0.816, 4.81, 9.773], [0.914, 9.269, 14.202], [10.322, 7.367, 10.359], [1.256, 8.163, 10.19], [8.571, 9.499, 8.888], [10.389, 3.931, 8.736], [5.075, 7.434, 10.794], [7.756, 1.188, 10.208], [3.968, 3.091, 12.146], [2.562, 7.216, 10.042], [6.845, 9.486, 13.29], [9.216, 4.729, 6.094], [3.746, 9.859, 6.56], [6.428, 7.874, 8.421], [5.076, 3.48, 5.932], [2.205, 9.547, 6.02], [0.645, 10.102, 5.864], [0.906, 2.618, 6.195], [0.977, 9.071, 8.831], [0.717, 1.18, 5.392], [4.461, 5.205, 9.611], [3.995, 2.358, 6.461], [5.842, 6.102, 6.499], [2.51, 2.918, 6.069], [4.596, 0.791, 8.843], [4.234, 0.992, 10.387], [0.59, 2.769, 7.815], [10.373, 3.712, 5.518], [1.321, 8.991, 11.604], [10.183, 8.895, 5.169], [10.128, 7.328, 12.986], [4.253, 2.417, 15.281], [3.444, 5.676, 12.006], [9.767, 4.659, 21.009], [6.081, 1.441, 17.157], [6.444, 5.741, 15.125], [4.826, 3.151, 18.837], [1.018, 0.524, 21.302], [6.267, 8.433, 22.399], [2.763, 3.186, 22.401], [6.267, 9.907, 21.01], [4.607, 5.904, 19.191], [9.434, 2.508, 18.8], [6.266, 1.934, 20.816], [3.218, 1.047, 17.28], [6.497, 9.357, 17.702], [4.515, 1.89, 22.774], [1.017, 1.895, 22.774], [8.587, 8.433, 18.697], [6.121, 4.745, 18.412], [9.767, 3.188, 22.401], [2.768, 9.909, 21.015], [1.104, 8.515, 16.121], [6.264, 3.185, 22.401], [0.919, 1.868, 18.876], [1.017, 7.143, 22.775], [9.77, 8.437, 22.403], [4.616, 10.038, 17.355], [2.767, 1.937, 20.816], [5.726, 7.638, 14.889], [4.517, 0.523, 21.301], [4.514, 5.771, 21.294], [8.413, 10.076, 17.388], [6.27, 7.183, 20.812], [4.34, 8.393, 18.503], [8.013, 1.89, 22.772], [0.089, 2.437, 15.913], [10.491, 6.812, 15.736], [2.84, 2.416, 18.547], [8.018, 7.14, 22.768], [1.016, 5.776, 21.298], [6.521, 7.651, 18.727], [1.013, 4.337, 22.828], [1.31, 5.614, 18.986], [9.174, 1.498, 17.124], [4.821, 0.617, 19.217], [4.515, 4.331, 22.822], [0.974, 5.273, 16.907], [6.341, 6.379, 17.14], [9.773, 1.939, 20.818], [2.768, 8.435, 22.401], [3.595, 0.587, 12.914], [5.25, 4.892, 13.79], [6.8, 1.912, 14.721], [10.229, 9.671, 16.761], [8.015, 4.332, 22.824], [7.63, 5.893, 19.236], [9.769, 9.909, 21.014], [10.074, 3.883, 17.502], [2.941, 9.388, 16.076], [6.266, 4.656, 21.009], [2.676, 7.208, 18.726], [7.451, 3.218, 18.825], [4.518, 7.138, 22.768], [2.766, 7.186, 20.814], [9.778, 7.189, 20.815], [0.942, 8.257, 18.712], [8.016, 5.771, 21.297], [2.325, 6.812, 16.795], [2.764, 4.659, 21.012], [8.017, 0.521, 21.301], [4.519, 9.58, 22.826], [8.015, 9.581, 22.827], [1.019, 9.585, 22.831], [3.247, 0.496, 14.831], [7.888, 0.783, 19.181], [7.777, 9.192, 11.999], [0.773, 3.807, 12.364], [9.585, 6.917, 14.498], [9.981, 8.021, 19.295], [2.873, 3.219, 15.43], [5.156, 10.488, 15.31], [1.226, 4.13, 13.757], [9.478, 1.99, 14.427], [6.008, 1.474, 12.151], [6.205, 1.836, 18.954], [8.127, 2.95, 13.968], [7.632, 9.736, 15.494], [8.076, 7.195, 14.593], [1.82, 1.893, 15.117], [8.012, 4.551, 14.577], [6.572, 0.198, 14.557], [2.392, 3.714, 16.962]]}, "structure_after_r2SCAN": {"cell_angstrom": [10.5, 10.5, 28.0], "elements": "Si Si Si O O Si O Si O O O O O Si O Si O Si O O O Si O O Si O O O O O Si Si Si O Si Si O Si O O O O Si O Si O O O O O Si Si O O O Si Si O O O Si O O Si O O O O O O O O O O Hf O Hf Hf Hf O O Hf O O O O O O Hf Hf O Hf Hf O O Hf Hf O O Hf Hf Hf O O O Hf O Hf O Hf Hf O O O O O Hf O O Hf O O O O O O O O O O Hf O O O O O Hf O O Hf O O O Hf O Be O Be Be Be O Be O O Ge Ge O O O O Be O", "tags": "011111111000010101011101111100100011001111100111110000000001000010010111211122221121122112212122121221212111221211121122111121211211222121222221111111111111111111", "positions_angstrom": [[6.223, 4.49, 6.537], [5.991, 4.655, 9.482], [7.048, 2.233, 11.194], [2.711, 4.169, 14.109], [8.134, 2.835, 12.215], [10.399, 4.155, 11.075], [6.238, 3.426, 10.504], [9.327, 6.83, 11.474], [9.305, 5.254, 11.601], [4.187, 0.811, 5.887], [7.568, 8.087, 5.989], [6.368, 3.982, 8.065], [7.666, 4.291, 5.79], [3.844, 6.354, 10.582], [9.73, 7.758, 7.47], [4.364, 1.481, 11.881], [4.166, 2.169, 8.081], [5.691, 2.279, 15.798], [9.373, 4.705, 7.724], [5.969, 3.807, 16.305], [0.405, 4.086, 15.035], [0.136, 8.977, 12.73], [4.89, 8.663, 6.342], [9.256, 9.626, 12.276], [6.99, 8.33, 14.453], [6.933, 5.91, 9.844], [7.858, 7.523, 11.398], [6.727, 9.284, 10.513], [3.679, 10.112, 8.18], [10.27, 10.38, 7.197], [7.289, 10.346, 9.397], [9.988, 9.17, 8.211], [6.169, 7.696, 6.798], [6.127, 0.39, 8.362], [6.536, 7.533, 10.071], [3.858, 4.388, 12.938], [9.416, 6.224, 5.44], [9.2, 7.764, 5.935], [9.605, 3.191, 9.999], [0.808, 4.786, 9.794], [0.908, 9.226, 14.144], [10.313, 7.329, 10.305], [1.248, 8.135, 10.159], [8.571, 9.499, 8.888], [10.389, 3.931, 8.736], [5.063, 7.404, 10.798], [7.738, 1.164, 10.215], [3.885, 3.014, 12.082], [2.551, 7.19, 10.03], [6.778, 9.373, 13.213], [9.216, 4.729, 6.094], [3.746, 9.859, 6.56], [6.428, 7.874, 8.421], [5.076, 3.48, 5.932], [2.205, 9.547, 6.02], [0.645, 10.102, 5.864], [0.906, 2.618, 6.195], [0.977, 9.071, 8.831], [0.717, 1.18, 5.392], [4.435, 5.192, 9.585], [3.995, 2.358, 6.461], [5.842, 6.102, 6.499], [2.51, 2.918, 6.069], [4.596, 0.791, 8.843], [4.208, 0.946, 10.373], [0.59, 2.769, 7.815], [10.373, 3.712, 5.518], [1.284, 8.967, 11.568], [10.183, 8.895, 5.169], [10.1, 7.313, 12.921], [4.206, 2.262, 15.171], [3.419, 5.626, 11.983], [9.725, 4.479, 20.892], [6.037, 1.27, 17.057], [6.414, 5.586, 15.04], [4.779, 2.975, 18.752], [0.976, 0.344, 21.185], [6.225, 8.252, 22.282], [2.721, 3.006, 22.284], [6.225, 9.726, 20.892], [4.576, 5.732, 19.08], [9.395, 2.315, 18.683], [6.224, 1.754, 20.699], [3.191, 0.9, 17.144], [6.447, 9.158, 17.58], [4.473, 1.709, 22.657], [0.974, 1.714, 22.657], [8.533, 8.249, 18.607], [6.086, 4.558, 18.304], [9.724, 3.008, 22.284], [2.726, 9.729, 20.898], [1.07, 8.342, 16.007], [6.221, 3.004, 22.284], [0.892, 1.676, 18.775], [0.974, 6.962, 22.658], [9.728, 8.256, 22.286], [4.577, 9.859, 17.248], [2.725, 1.756, 20.699], [5.679, 7.475, 14.796], [4.474, 0.342, 21.184], [4.472, 5.59, 21.177], [8.361, 9.88, 17.285], [6.228, 7.002, 20.695], [4.294, 8.218, 18.414], [7.97, 1.709, 22.655], [0.053, 2.257, 15.81], [10.444, 6.654, 15.606], [2.797, 2.25, 18.416], [7.975, 6.959, 22.651], [0.974, 5.595, 21.181], [6.454, 7.466, 18.613], [0.97, 4.156, 22.71], [1.27, 5.437, 18.897], [9.162, 1.289, 17.031], [4.78, 0.435, 19.107], [4.473, 4.15, 22.705], [0.9, 5.112, 16.794], [6.297, 6.2, 17.04], [9.73, 1.758, 20.7], [2.725, 8.254, 22.284], [3.564, 0.492, 12.859], [5.239, 4.736, 13.705], [6.77, 1.758, 14.647], [10.17, 9.449, 16.667], [7.973, 4.152, 22.706], [7.592, 5.708, 19.124], [9.727, 9.729, 20.897], [10.039, 3.69, 17.411], [2.901, 9.217, 16.029], [6.224, 4.476, 20.892], [2.629, 7.035, 18.609], [7.416, 3.036, 18.718], [4.476, 6.957, 22.651], [2.723, 7.006, 20.697], [9.735, 7.008, 20.698], [0.895, 8.076, 18.628], [7.973, 5.591, 21.18], [2.273, 6.626, 16.687], [2.721, 4.478, 20.895], [7.974, 0.34, 21.184], [4.476, 9.399, 22.709], [7.973, 9.401, 22.71], [0.977, 9.404, 22.714], [3.178, 0.336, 14.753], [7.826, 0.594, 19.071], [7.747, 9.154, 11.936], [0.727, 3.669, 12.325], [9.536, 6.793, 14.374], [9.931, 7.841, 19.187], [2.836, 3.068, 15.329], [5.106, 10.336, 15.217], [1.202, 3.985, 13.698], [9.429, 1.821, 14.34], [5.971, 1.44, 12.14], [6.158, 1.663, 18.842], [8.09, 2.818, 13.923], [7.594, 9.564, 15.395], [8.024, 7.044, 14.456], [1.78, 1.768, 14.993], [8.009, 4.397, 14.591], [6.52, 0.048, 14.462], [2.343, 3.551, 16.865]]}, "run_times": ["melt and quench of 2 cells with the learned potential PET-MAD, 64 runs (162 atoms): 2,275 to 5,627 s each on 4 vCPUs (AMD EPYC, Intel Xeon).", "r²SCAN relaxation, 128 runs (162 atoms): 109 to 960 s each on 16 vCPUs (AMD EPYC, Intel Xeon).", "HSE06 single point, 4 runs (162 atoms): 334 to 816 s each on 16 vCPUs (AMD EPYC, Intel Xeon)."]}